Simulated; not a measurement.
{"formula": "K2InTiBr6", "space_group": "P-1", "property": "effective masses", "method": {"name": "r²SCAN+U+rVV10 without spin–orbit coupling or phonons, as the bare bands' conductivity masses, averaged over each edge's carriers at 300 K", "program": "The DFT code and BoltzTraP2 26.3.1"}, "notes": ["A carrier's mass is the harmonic mean over directions.", "The distance to the next band is the least at one k-point, among the states within 0.1 eV of the edge.", "Spin–orbit coupling on its heavy atoms can change the masses markedly.", "The moments are held in their order, which a real crystal may have lost at 300 K. Another order, even of nearly the same energy, can halve or double a heavy mass.", "These masses can depend strongly on the U, and with the same U two codes differed by a quarter in one of our tests. Real carriers in such a crystal may hop as small polarons, which are left out.", "The remaining notes are on the crystal's structure and ground state.", "In our tests on five chlorides and bromides, the gap in r²SCAN with a U was up to 1.5 eV too narrow.", "r²SCAN+U+rVV10 can choose the wrong magnetic order, or give one to a crystal that really has none.", "A U can give moments to a compound with one d electron that really has none, as it does the metal SrVO₃, and VO₂, whose ions really pair.", "With a U, an order of the d orbitals can distort a crystal far more than it really does."], "caution": "Some of these results are doubtful; see the notes after them.", "values": {"electron_mass_mₑ": 9.6, "electron_masses_by_direction_mₑ": {"at 8° from [01−1]": 4.8, "at 9° from [011]": 12, "at 8° from the normal to the bc plane": 47}, "electron_density_of_states_mass_mₑ": 6.8, "effective_density_of_conduction_states_at_300_K_per_cm3": 4.5e+20, "distance_to_the_next_conduction_band_of_its_spin_eV": 0.01, "hole_mass_mₑ": 1.5, "hole_masses_by_direction_mₑ": {"at 18° from [101]": 1.0, "at 11° from [1−1−1]": 1.7, "at 24° from [11−1]": 2.4}, "hole_density_of_states_mass_mₑ": 2.0, "effective_density_of_valence_states_at_300_K_per_cm3": 7.2e+19, "distance_to_the_next_valence_band_of_its_spin_eV": 0.06}, "structure": {"cell": {"a": 7.296, "b": 7.447, "c": 7.868, "alpha": 64.76, "beta": 64.06, "gamma": 64.88}, "sites": [["K", "2i", 0.2703, 0.2378, 0.2681], ["In", "1a", 0, 0, 0], ["Ti", "1h", 0.5, 0.5, 0.5], ["Br", "2i", 0.1683, 0.3734, 0.6718], ["Br", "2i", 0.2832, 0.8161, 0.6435], ["Br", "2i", 0.3832, 0.7241, 0.1805]], "relaxed_in": "r²SCAN+U+rVV10 (U = 1.4 eV on Ti)", "starting_structure": "a calculated one from the Alexandria database"}, "ground_state": {"method": "r²SCAN+U+rVV10", "program": "dft", "energy_above_hull_meV_per_atom": 39, "magnetic_order": "antiferromagnetic", "kind_of_order_is_decided_in_this_method": false}, "notes_on_the_results": {"notes": ["The magnetic cell is twice as large as the crystal's primitive cell. That folds the bands, so the next band can be the same one, brought from another wavevector.", "The remaining notes are on the crystal's structure and ground state.", "The crystal's relaxation began in space group R3 with 10 atoms in the primitive cell, and didn't keep that symmetry.", "The magnetic order is undecided, since the lowest states are too close to rank with confidence. The spins lie 7.3 Å or more apart and hardly couple, so they would be paramagnetic at all but the lowest temperatures."], "on_the_method": {"known_error": "We have no test on magnets or on bands as narrow as its electrons', whose masses depend strongly on the functional and the U, and whose real carriers often hop as small polarons."}}, "run_times": {"this_property": ["r²SCAN+U+rVV10 single point with band energies, 5 runs (20 atoms, 72 k-points, spin-polarised): from 2.2 min (bands at 46 k-points) to 4.3 min (bands at 320 k-points) on 16 vCPUs (Intel Xeon), summing to 17 min.", "BoltzTraP2, band interpolation and Boltzmann transport (20 atoms, 10 bands, 567 irreducible k-points): 4 s on 4 vCPUs (AMD EPYC).", "Together these used 4.6 vCPU-hours."]}}